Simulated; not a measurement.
{"formula": "Gd4Zr3O12", "space_group": "P-1", "property": "Raman spectrum", "method": {"name": "harmonic modes at Γ, from force constants by displacements in r²SCAN, and Raman tensors by perturbation theory in PBEsol, with Placzek's formula for a powder's areas at 532 nm and 300 K, off resonance", "program": "The DFT code, with our own scripts for the modes, their symmetries and their areas", "known_error": "In our tests on 11 magnets with a gap, ten of them with a U, half of 62 measured Raman lines were met within 1.2%, and nine in ten within 3.8%."}, "notes": ["Strongest means of largest area. Widths aren't calculated, and a narrow line may stand taller.", "At third order the DFT code takes a magnet only in a GGA without a U, whose gap is usually far too narrow, and the response may then be several times too large. So the lines' areas, the permittivity and any longitudinal frequency are unsettled, and nothing that rests on them counts as a value.", "Only a few kinds of bond are examined in naming a mode's motion, so it may also stretch others.", "Scattering by magnons is left out.", "The remaining notes are on the crystal's structure and ground state.", "The gap in r²SCAN is typically 20 to 30% too narrow, by our tests.", "r²SCAN can choose the wrong magnetic order, or give one to a crystal that really has none."], "caution": "Some of these results are doubtful; see the notes after them.", "values": {"lines_allowed_by_symmetry": 27, "strongest_line_cm-1": null, "strongest_line_percent_of_area": null, "strongest_line_efficiency_1e-9_per_cm_per_sr": null, "total_efficiency_1e-9_per_cm_per_sr": null, "lines": [{"frequency_cm-1": 102, "symmetry": "Ag", "area_percent_of_strongest": null, "kinetic_energy_and_motion": "Gd 75%, Zr 17%"}, {"frequency_cm-1": 112, "symmetry": "Ag", "area_percent_of_strongest": null, "kinetic_energy_and_motion": "Gd 85%"}, {"frequency_cm-1": 119, "symmetry": "Ag", "area_percent_of_strongest": null, "kinetic_energy_and_motion": "Gd 92%"}, {"frequency_cm-1": 131, "symmetry": "Ag", "area_percent_of_strongest": null, "kinetic_energy_and_motion": "Gd 86%"}, {"frequency_cm-1": 154, "symmetry": "Ag", "area_percent_of_strongest": null, "kinetic_energy_and_motion": "Gd 80%"}, {"frequency_cm-1": 171, "symmetry": "Ag", "area_percent_of_strongest": null, "kinetic_energy_and_motion": "Gd 71%, Zr 23%"}, {"frequency_cm-1": 179, "symmetry": "Ag", "area_percent_of_strongest": null, "kinetic_energy_and_motion": "Gd 50%, Zr 29%, O 22%"}, {"frequency_cm-1": 217, "symmetry": "Ag", "area_percent_of_strongest": null, "kinetic_energy_and_motion": "Zr 48%, O 30%, Gd 23%"}, {"frequency_cm-1": 244, "symmetry": "Ag", "area_percent_of_strongest": null, "kinetic_energy_and_motion": "Zr 51%, O 37%"}, {"frequency_cm-1": 277, "symmetry": "Ag", "area_percent_of_strongest": null, "kinetic_energy_and_motion": "O 89%"}, {"frequency_cm-1": 287, "symmetry": "Ag", "area_percent_of_strongest": null, "kinetic_energy_and_motion": "O 81%, Zr 15%"}, {"frequency_cm-1": 297, "symmetry": "Ag", "area_percent_of_strongest": null, "kinetic_energy_and_motion": "O 69%, Zr 24%"}, {"frequency_cm-1": 315, "symmetry": "Ag", "area_percent_of_strongest": null, "kinetic_energy_and_motion": "O 94%"}, {"frequency_cm-1": 340, "symmetry": "Ag", "area_percent_of_strongest": null, "kinetic_energy_and_motion": "O 90%"}, {"frequency_cm-1": 352, "symmetry": "Ag", "area_percent_of_strongest": null, "kinetic_energy_and_motion": "O 95%"}, {"frequency_cm-1": 379, "symmetry": "Ag", "area_percent_of_strongest": null, "kinetic_energy_and_motion": "O 90%; stretches Zr–O"}, {"frequency_cm-1": 387, "symmetry": "Ag", "area_percent_of_strongest": null, "kinetic_energy_and_motion": "O 97%"}, {"frequency_cm-1": 409, "symmetry": "Ag", "area_percent_of_strongest": null, "kinetic_energy_and_motion": "O 97%"}, {"frequency_cm-1": 426, "symmetry": "Ag", "area_percent_of_strongest": null, "kinetic_energy_and_motion": "O 99%"}, {"frequency_cm-1": 448, "symmetry": "Ag", "area_percent_of_strongest": null, "kinetic_energy_and_motion": "O 93%"}, {"frequency_cm-1": 469, "symmetry": "Ag", "area_percent_of_strongest": null, "kinetic_energy_and_motion": "O 96%; stretches Zr–O"}, {"frequency_cm-1": 480, "symmetry": "Ag", "area_percent_of_strongest": null, "kinetic_energy_and_motion": "O 99%; stretches Zr–O"}, {"frequency_cm-1": 512, "symmetry": "Ag", "area_percent_of_strongest": null, "kinetic_energy_and_motion": "O 99%; stretches Zr–O"}, {"frequency_cm-1": 541, "symmetry": "Ag", "area_percent_of_strongest": null, "kinetic_energy_and_motion": "O 100%; stretches Zr–O"}, {"frequency_cm-1": 608, "symmetry": "Ag", "area_percent_of_strongest": null, "kinetic_energy_and_motion": "O 98%"}, {"frequency_cm-1": 660, "symmetry": "Ag", "area_percent_of_strongest": null, "kinetic_energy_and_motion": "O 99%; stretches Zr–O"}, {"frequency_cm-1": 708, "symmetry": "Ag", "area_percent_of_strongest": null, "kinetic_energy_and_motion": "O 99%; stretches Zr–O"}], "optical_modes_by_where_symmetry_allows_them": {"Raman": "27Ag", "infrared": "27Au"}, "mean_electronic_permittivity_in_PBEsol": null}, "structure": {"cell": {"a": 6.37, "b": 6.435, "c": 6.637, "alpha": 99.89, "beta": 98.14, "gamma": 99.84}, "sites": [["Gd", "2i", 0.3005, 0.1345, 0.6091], ["Gd", "2i", 0.3849, 0.6997, 0.8665], ["Zr", "1a", 0, 0, 0], ["Zr", "2i", 0.1525, 0.601, 0.3321], ["O", "2i", 0.0153, 0.6805, 0.8766], ["O", "2i", 0.0785, 0.9069, 0.2991], ["O", "2i", 0.1688, 0.4316, 0.5743], ["O", "2i", 0.312, 0.0637, 0.9406], ["O", "2i", 0.4077, 0.8094, 0.5629], ["O", "2i", 0.4126, 0.5841, 0.1814]], "relaxed_in": "r²SCAN", "starting_structure": "a guess, made by putting other elements into another crystal's structure, and relaxing or resizing it with learned potentials"}, "ground_state": {"method": "r²SCAN", "program": "dft", "energy_above_hull_meV_per_atom": 0, "magnetic_order": "antiferromagnetic", "kind_of_order_is_decided_in_this_method": false}, "notes_on_the_results": {"notes": ["By the unsettled areas, the line of largest area, at 352 cm⁻¹ and of symmetry Ag, has an efficiency of 76.4 × 10⁻⁹ per cm and steradian, and 10% of the area of all the lines. Together, they have 754 × 10⁻⁹ per cm and steradian.", "The line at 379 cm⁻¹ is 94% as strong as the strongest, so a small error could make them change places.", "In the vibration at 352 cm⁻¹, with the largest move of an atom taken as 0.1 Å, the first-order changes of length include −0.02 to +0.04 Å for Zr–O (2.06 to 2.21 Å long, and changing most at 2.15) and −0.07 to +0.09 Å for Gd–O (2.25 to 2.55 Å long, and changing most at 2.41).", "For the three strongest lines by the unsettled areas, the sites with at least 15% of the kinetic energy are: O6 (44%) and O5 (18%) in the Ag line at 352 cm⁻¹; O5 (47%) and O2 (16%) in the Ag line at 379 cm⁻¹; O1 (40%), O3 (23%) and O4 (21%) in the Ag line at 426 cm⁻¹. An element's sites are numbered in the structure's order.", "A separate calculation of its harmonic spectrum, by frozen waves, found no imaginary mode at its own wavevectors.", "The remaining notes are on the crystal's structure and ground state.", "Learned potentials relaxed some other structures of this formula and put them higher, and DFT didn't calculate them, so one may still be lower.", "The magnetic order is undecided, since the lowest states are too close to rank with confidence."]}, "run_times": {"this_property": ["r²SCAN finite-difference Γ-point phonons with their ground state (38 atoms, 24 k-points, spin-polarised): 72 min on 16 vCPUs (Intel Xeon).", "PBEsol single point, 2 runs (38 atoms, spin-polarised): 21 s (24 k-points) and 54 s (96 k-points) on 16 vCPUs (Intel Xeon).", "PBEsol DFPT Raman tensors and χ⁽²⁾ with their ground state (38 atoms, 18 k-points, 32-point k-mesh for the field's response in a reduced basis, spin-polarised): 58 min on 32 vCPUs (Intel Xeon).", "PBEsol single point with band energies, 2 runs (38 atoms, 96 k-points, spin-polarised): 69 s (bands at 108 k-points) and 77 s (bands at 53 k-points) on 16 vCPUs.", "Together these used 51 vCPU-hours."]}}